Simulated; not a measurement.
{"property": "core-level binding energies and their shifts (XPS)", "surface": "hydroxylated hexagonal La₂O₃(0001), with 10.0 OH per nm²", "species": "iPrOH (isopropanol), adsorbed whole. Its O is bonded to 1 La of the surface. It donates 1 hydrogen bond and accepts 2 hydrogen bonds.", "structure_from": "r²SCAN+rVV10 in our DFT code relaxed it, after a search with a learned potential. It's the lowest structure found in which the adsorbate stays whole, and its reactions, which may lead lower, weren't searched for. In that functional it lies at -1.19 eV from the clean slab and the free adsorbate.", "series": ["Core levels after adsorption of water and the alcohols, ROH, on hydroxylated hexagonal La₂O₃(0001), with 10.0 OH per nm², changing the group R", "Core levels after adsorption of iPrOH on hydroxylated crystalline oxides, changing the oxide"], "slab": "The slab was cut from the bulk crystal, with 2 layers of five planes, of which the lowest is held. Water was split on it, at places that were sought with the learned potential PET-MAD and ranked in r²SCAN+rVV10. Its top layer is an oxyhydroxide, with one OH in twelve buried. Its back is bare and relaxed. Here its cell has 61 O, 36 La, 20 H and 3 C in all, on 1.20 nm², which makes 0.83 of the added species per nm². The ending has many forms. This is the lowest that a search found in this cell, and an adsorbate may bring about a lower one. The clean face is metastable, as a rearranged form of a slab of 108 atoms lies about 0.2 eV lower in r²SCAN+rVV10.", "definition": "A binding energy is the energy that takes one electron out of that atom's core shell, with the other electrons relaxed and the nuclei held, as in the main line of an X-ray photoelectron spectrum (XPS). It counts from the clean face's vacuum level, with the substrate's own lines held where they are on the clean face, as spectra are aligned in practice. A measured spectrum counts from the sample's Fermi level, and so lies several eV lower, so it's the distances between the lines here, the substrate's included, that compare with one. A shift is this line less the other, so that a positive one is a higher binding energy. Its initial-state part is the change in the depth of the shell's Kohn–Sham level without a hole, and its final-state part is the rest, which is negative where the hole is better screened. Satellites, multiplets and vibrations are left out.", "method": "Plane-wave PAW DFT in VASP 6.6.1, in r²SCAN, HSE06 and PBEsol, all on that one structure, with a cutoff of 450 eV, real-space projectors, Gaussian smearing of 0.05 eV, the Γ point, and the Coulomb kernel cut off across the vacuum. The PAW files are O, La, H and C. Each energy is the difference of two self-consistent total energies, with and without the hole (ΔSCF). The hole is spherical and has no spin, and the rest of the core is frozen. The runs have no spin. The electron leaves the slab. Our own classical correction turns the thin slab, with a hole in every cell, into a thick solid with one hole. It treats the hole as a charge in a layered dielectric (after Komsa and Pasquarello, Phys. Rev. Lett. 110, 095505, 2013), whose permittivity is the slab's own answer to a field in r²SCAN. With a hole the bands' fillings are held, with few or no empty bands, so VASP's warnings of too few bands and of their order are expected. The energy is minimised until a step gains under 3 meV, or for at most 16 steps (twice, if those still gain over 30), in PBEsol from the ground state's orbitals, and then in each other functional from the last one's. That aims at the state which grows out of the ground state, though where the hole pulls an empty level down, electrons can drift into it. Charges are Bader's, from critic2, and count the hole's own. They're only a rough guide to a shift, since a hole makes its atom's basin swell, and the border between two atoms of one element moves easily. So a species' gain of Bader electrons overstates what the hole draws from the slab, most of all where its atom is bonded to the surface. A bond here is a distance within about 0.4 Å of the sum of two covalent radii.", "scale": "The calculation gives only differences, so each functional is made to match one measured line of each element, which no shift depends on: O 1s at 539.9 eV in H2O gas (as given by Ozaki et al., 2016); C 1s at 290.84 eV in CH4 gas (as given by Wang and Chong, 2025).", "known_errors": "Our lab check was on OH, water and small molecules on oxides, half of them on TiO₂. r²SCAN missed 14 measured shifts between two lines of one element in one sample by 0.30 eV on average, or 11% of their mean size (HSE06 by 0.31 eV and PBEsol by 0.29 eV), and by 1.1 at most, and had the right sign in 14 of the 14 of 0.2 eV or more. It missed 4 distances between lines of unlike elements by 0.34 eV on average, or 0.16% (HSE06 by 0.26 eV and PBEsol by 0.53 eV), and by 0.5 at most. That met our own marks. It had no case like this one, with such a species on this sort of substrate, so these values' errors may be larger. On the molecules by which we chose the PAW files, r²SCAN's shifts differed on average from those of all-electron PySCF, whose whole core relaxes, by 0.03 eV for O (2%; 8 molecules; 0.05 eV in the final-state part alone) and 0.05 eV for C (1%; 10 molecules; 0.03 eV in the final-state part alone). In tests on a few insulators and semiconductors, a line moved by 0.03 eV on average and 0.16 at most with the holes twice as far apart, at the same coverage (21 holes, in PBEsol); by 0.03 eV on average and 0.10 at most with a thicker slab (9 holes, in PBEsol); by 0.01 eV on average and 0.08 at most with a finer k-mesh (15 holes, in PBEsol); by 0.03 eV on average and 0.13 at most with a cutoff of 600 eV and exact projectors (9 holes, in r²SCAN). Between our thin slabs of one compound, the distance of the substrate's own lines from each other varies by up to about 0.4 eV (0.7 in SrTiO₃). No shift of a surface species from a free molecule was checked against measurements, and such a one also has the error of the face's vacuum level. The lines are for this coverage, and include the field of the species in the other cells. In three PBEsol tests outside metals, a quarter of the coverage moved a line by 0.14 to 0.37 eV, or 14 to 27% of the species' change to the vacuum level. A line also depends on its structure: bonds 0.02 Å shorter moved one molecule's Hf 4f by 0.22 eV.", "not_calculated": "La's line, which charge transfer splits in two.", "substrate": {"about": "Its own lines are of a hole on one atom near the clean slab's middle, which is only 6 Å under its outermost atoms, moved by their initial-state shifts to the mean of that element's atoms there.", "doubt": "The energy of the hole in O was slow to settle, so such a line, and the shifts from it, are less sure.", "binding_energy_eV": {"O 1s": {"r²SCAN": 532.08, "HSE06": 532.0, "PBEsol": 532.34}}, "standard_deviation_of_those_atoms'_levels_in_r²SCAN_eV": {"O": 0.11}, "electronic_permittivity_in_the_slab's_middle_in_r²SCAN": 4.2, "change_of_the_vacuum_level_from_the_clean_face's_in_r²SCAN_eV": 0.0}, "lines": [{"line": "O 1s", "atom": "O1", "which_is": "O in iPrOH, bonded to H and C, and to La of the surface", "atoms_like_it_with_itself": 1, "bond_lengths_ang": {"H": [1.06], "C": [1.42], "surface La": [2.74]}, "hydrogen_bonds": ["accepted from O, 2.07 Å from the H", "accepted from O, 2.22 Å from the H", "donated to O, 1.42 Å from the H"], "height_over_the_clean_face's_outermost_heavy_atom_ang": 1.0, "doubt": "Its energy was slow to settle, as La₂O₃'s is without a hole too, and so is a little less sure.", "binding_energy_eV": {"r²SCAN": 535.82, "HSE06": 535.81, "PBEsol": 535.87}, "shifts": [{"from": "the substrate's own line", "eV": {"r²SCAN": 3.74, "HSE06": 3.81, "PBEsol": 3.53}, "initial-state_part_in_r²SCAN_eV": 2.16, "final-state_part_in_r²SCAN_eV": 1.58}, {"from": "free iPrOH's O bonded to H and C", "eV": {"r²SCAN": -2.67, "HSE06": -2.68, "PBEsol": -2.69}, "initial-state_part_in_r²SCAN_eV": -0.71, "final-state_part_in_r²SCAN_eV": -1.96}], "in_r²SCAN": {"bader_charge_without_and_with_the_hole_e": [-1.28, -0.75], "species'_gain_of_bader_electrons_with_the_hole": 0.18, "correction_for_the_hole's_images_already_included_eV": 3.28}}, {"line": "C 1s", "atom": "C2", "which_is": "C in iPrOH, bonded to H, O and 2 C", "atoms_like_it_with_itself": 1, "bond_lengths_ang": {"H": [1.1], "O": [1.42], "C": [1.52, 1.52]}, "height_over_the_clean_face's_outermost_heavy_atom_ang": 2.0, "doubt": "Its energy was slow to settle, as La₂O₃'s is without a hole too, and so is a little less sure.", "binding_energy_eV": {"r²SCAN": 290.82, "HSE06": 290.9, "PBEsol": 290.8}, "shifts": [{"from": "free iPrOH's C bonded to H, O and 2 C", "eV": {"r²SCAN": -1.44, "HSE06": -1.41, "PBEsol": -1.51}, "initial-state_part_in_r²SCAN_eV": -0.17, "final-state_part_in_r²SCAN_eV": -1.27}], "in_r²SCAN": {"bader_charge_without_and_with_the_hole_e": [0.58, -0.55], "species'_gain_of_bader_electrons_with_the_hole": 0.12, "correction_for_the_hole's_images_already_included_eV": 3.43}}, {"line": "C 1s", "atom": "C3", "which_is": "C in iPrOH, bonded to 3 H and C", "atoms_like_it_with_itself": 2, "bond_lengths_ang": {"H": [1.09, 1.09, 1.09], "C": [1.52]}, "height_over_the_clean_face's_outermost_heavy_atom_ang": 1.8, "doubt": "Its energy was slow to settle, as La₂O₃'s is without a hole too, and so is a little less sure.", "binding_energy_eV": {"r²SCAN": 289.15, "HSE06": 289.21, "PBEsol": 289.08}, "shifts": [{"from": "free iPrOH's C bonded to 3 H and C (the mean of 2 such atoms, at 290.64 eV in r²SCAN, which lie from 290.56 to 290.73)", "eV": {"r²SCAN": -1.49, "HSE06": -1.45, "PBEsol": -1.59}, "initial-state_part_in_r²SCAN_eV": -0.22, "final-state_part_in_r²SCAN_eV": -1.27}], "in_r²SCAN": {"bader_charge_without_and_with_the_hole_e": [-0.04, -1.1], "species'_gain_of_bader_electrons_with_the_hole": 0.1, "correction_for_the_hole's_images_already_included_eV": 3.39}}], "agreement_of_the_functionals": {"shifts_whose_sign_they_agree_on": 4, "shifts_whose_sign_they_disagree_on": 0, "their_mean_span": "0.13 eV, or 6% of the shifts' mean size"}, "clean_face's_top_atoms'_binding_energies_in_r²SCAN_eV": ["O bonded to H and 2 La, 0.0 Å deep: 534.17", "O bonded to H and 3 La, 0.3 Å deep: 534.66", "O bonded to 4 La, 2.4 Å deep: 532.16", "O bonded to 6 La, 3.3 Å deep: 531.82", "O bonded to 5 La, 3.2 Å deep: 531.90"], "structure": {"about": "In Å, with z along the outward normal. The atoms with lines are numbered, and the rest of the species and the slab's nearest atoms follow.", "cell_ang": [[11.786, 0.0, 0.0], [-5.893, 10.207, 0.0], [0.0, 0.0, 26.0]], "atoms": ["O1 0.00 0.00 0.00", "C2 0.81 -0.50 1.06", "C3 2.25 -0.10 0.81", "C 0.29 0.03 2.39", "H 0.36 1.12 2.41", "H -0.76 -0.26 2.53", "H 0.87 -0.37 3.23", "H 0.73 -1.60 1.07", "H 2.63 -0.56 -0.11", "H 2.33 0.98 0.72", "H 2.90 -0.43 1.63", "H -0.74 -0.71 -0.28", "O -1.63 -1.60 -0.95", "H -2.49 -1.74 -0.52", "H -1.44 1.19 -0.89", "H 0.91 -2.16 -0.93", "H 0.52 2.13 -0.37", "O -1.62 1.32 -1.83", "La 0.63 0.27 -2.65", "O 1.09 -2.02 -1.87", "O 4.49 -1.98 -1.63", "H 4.72 2.30 -0.18", "H 4.56 -2.57 -0.87", "O 0.81 2.59 -1.16", "O 4.60 2.37 -1.12", "H 0.72 -4.76 -0.31", "La 4.71 0.12 -2.81", "La -3.13 -0.38 -2.78", "O 2.68 1.18 -3.17", "La -1.05 -3.40 -2.61"]}, "run_times": ["the ground state of a slab in VASP, in PBEsol and then r²SCAN and then HSE06, with its answer to a field (120 atoms): 4,928 s on 16 vCPUs (AMD EPYC).", "a core hole of a slab in VASP, in PBEsol and then r²SCAN and then HSE06, 3 runs (120 atoms): 2,085 to 2,935 s each on 16 vCPUs (Intel Xeon)."]}